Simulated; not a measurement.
{"formula": "Ti2Mn3Si", "space_group": "P6_3/mmc", "property": "magnetic moments under pressure", "method": {"name": "r²SCAN, from cells of slightly less and more volume with the shape and atoms relaxed, at 0 K", "program": "dft", "known_error": "In our tests of r²SCAN on three strongly magnetic metals, the net moment's fall with pressure was within 12% of the measured one in two of them, but three times too small in YFe₂, and in 29 crystals whose d ln m/d ln V was 1 or more, another meta-GGA found no magnetic order in half, and typically differed by a factor of two in the rest."}, "notes": ["r²SCAN can give V, Cr or Mn moments that are too large, or that the real metal lacks, and may then make it far too soft. In one test, on ten metals in which a third or more of the atoms were of those elements and had at least 1 μB, three bulk moduli were 24 to 43% below the measured ones, and the rest within 18%.", "The remaining notes are on the crystal's structure and ground state.", "r²SCAN can give a metal moments that are too large, or that the real one lacks, and can choose the wrong order."], "caution": "The crystal's structure or ground state is in some doubt; see the notes after the results.", "values": {"log_moment_slope_with_log_volume": 3.1, "hydrostatic_bulk_modulus_GPa": 107}, "structure": {"cell": {"a": 4.847, "c": 7.959}, "sites": [["Ti", "4f", "1/3", "2/3", 0.062], ["Mn", "6h", 0.8288, 0.6576, 0.25], ["Si", "2a", 0, 0, 0]], "relaxed_in": "r²SCAN", "starting_structure": "a calculated one, made by putting other elements into a structure from the Materials Project or the Crystallography Open Database and relaxing it with the learned potential PET-OMat"}, "ground_state": {"method": "r²SCAN", "program": "dft", "energy_above_hull_meV_per_atom": 21, "magnetic_order": "ferrimagnetic", "kind_of_order_is_decided_in_this_method": false}, "notes_on_the_results": {"notes": ["With 2% less and more volume (steps of 0.02 in ln V), and the shape and atoms relaxed, in the same magnetic order, the pressure changes by +2.24 and −2.04 GPa, which is a bulk modulus of 107 GPa. Each 1% of volume changes a by 0.33% and c by 0.33%.", "The integral of the spin density's size, which is 1.51 μB per atom, changes by −6.38% when squeezed and by +6.02% when stretched, so d ln m/d ln V is 3.10. The net moment changes by +0.028 and −0.022 μB per formula unit.", "The remaining notes are on the crystal's structure and ground state.", "The magnetic order is undecided, since the runs disagree on how the lowest states rank.", "In its magnetic order, a distortion strains the crystal by up to 2.1% and shifts atoms by up to 0.03 Å, which is averaged out in the structure that is given."]}, "run_times": {"this_property": ["r²SCAN relaxation in a fixed cell, 6 runs (12 atoms, 576 k-points, spin-polarised): from 29 s (1 step) to 98 s (3 steps) on 16 vCPUs (Intel Xeon), summing to 6.6 min."]}}